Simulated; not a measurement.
{"formula": "KNaCeSe3", "space_group": "P2_1/m", "property": "electric field gradients and quadrupole couplings", "method": {"name": "r²SCAN+rVV10", "program": "dft", "known_error": "In our tests on 74 crystals, 83 quadrupole couplings of various elements lay typically 10% from the measured ones, and within 25% four times in five, though small ones can be far off."}, "notes": ["The gradients are for atoms at rest. Vzz is the tensor's principal value of largest size. A coupling is the size of eQVzz/h, for the isotope's tabulated quadrupole moment Q (Stone, IAEA, INDC(NDS)-0833, 2021). A site's number counts its element's sites in the structure's order.", "Spin–orbit coupling is left out, which can move the gradients at and beside Ce. In our tests it moved some heavy elements' by next to nothing, and Bi's in Bi₂Se₃ by over half.", "The remaining notes are on the crystal's structure and ground state.", "r²SCAN leaves the 4f electron of trivalent Ce at the Fermi level, which can make an insulator a metal. A partly filled 4f shell has several states in r²SCAN, and a calculation can end in one that is up to 0.1 eV per atom above the lowest."], "caution": "Some of these results are doubtful; see the notes after them.", "values": {"sites": {"K": {"Vzz_1e21_V_per_m2": -1.43, "asymmetry": 0.39, "isotope": "39K", "quadrupole_coupling_size_MHz": 2.08, "highest_NQR_line_MHz": 1.07}, "Na": {"Vzz_1e21_V_per_m2": 0.135, "asymmetry": 0.83, "Vzz_axis": "at 70° to its shortest bond (to Se)", "isotope": "23Na", "quadrupole_coupling_size_MHz": 0.339, "highest_NQR_line_MHz": 0.188}, "Ce": {"Vzz_1e21_V_per_m2": 6.67, "asymmetry": 0.29}, "Se1": {"Vzz_1e21_V_per_m2": 2.21, "asymmetry": 0.21}, "Se2": {"Vzz_1e21_V_per_m2": -2.04, "asymmetry": 0.19}, "Se3": {"Vzz_1e21_V_per_m2": 0.68, "asymmetry": 0.71}}}, "structure": {"cell": {"a": 7.829, "b": 4.294, "c": 10.137, "beta": 92.43}, "sites": [["K", "2e", 0.0794, 0.25, 0.1648], ["Na", "2e", 0.7649, 0.25, 0.506], ["Ce", "2e", 0.4135, 0.25, 0.8134], ["Se", "2e", 0.1159, 0.25, 0.6665], ["Se", "2e", 0.4376, 0.25, 0.3268], ["Se", "2e", 0.7016, 0.25, 0.0132]], "relaxed_in": "r²SCAN+rVV10", "starting_structure": "a calculated one from the Alexandria database"}, "ground_state": {"method": "r²SCAN+rVV10", "program": "dft", "energy_above_hull_meV_per_atom": 45, "magnetic_order": "none"}, "notes_on_the_results": {"notes": ["Where the asymmetry is near 1, Vzz's sign and axis say little.", "The remaining notes are on the crystal's structure and ground state.", "At its size, the gap in r²SCAN+rVV10 is typically 20 to 40% too narrow, by our tests, and can be under half the real one.", "Its Ce comes out tetravalent, with no moment, which is doubtful in a compound without N, O, F or Cl: in our tests Ce was trivalent in all 30 such compounds that had a gap and a measured structure, though most of their formulas ask for that. So the real crystal, if it exists, may have moments on Ce, and then a narrower gap or none, whatever the method's usual error."]}, "run_times": {"this_property": ["r²SCAN+rVV10 single point with electric field gradients (12 atoms, 120 k-points): 38 s on 16 vCPUs (Intel Xeon)."]}}